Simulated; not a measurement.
{"formula": "KCl", "space_group": "Fm-3m", "property": "sound speeds, the Debye temperature, and rough estimates of the thermal conductivity", "method": {"name": "Christoffel's equation for sound, starting from the crystal as relaxed in vdW-DF2", "program": "VASP 6.6.1", "run_in": "vdW-DF2", "by_quantity": ["Debye temperature, longitudinal speed of sound, transverse speed of sound: vdW-DF2, from the elastic constants"], "in_general": "The elastic constants, from strained cells in the ground state's own method, give the speeds and the Debye temperature. Cahill's model gives the conductivity of a glass, and Slack's formula a rough one for the crystal, with no scattering calculated and the anharmonicity guessed from Poisson's ratio. In our test on 51 measured crystals, with r²SCAN's elastic constants, Slack's was typically off by a factor of 2.6, either way. The ground state's own program gives the stresses. Our own scripts fit the elastic constants to them, and apply the published formulas."}, "values": {"longitudinal_sound_speed_of_a_polycrystal_in_km/s": 4.17, "shear_sound_speed_of_a_polycrystal_in_km/s": 2.33, "Debye_mean_of_the_sound_speeds_in_km/s": 2.5, "highest_sound_speed_in_any_direction_in_km/s": 4.96, "lowest_sound_speed_in_any_direction_in_km/s": 1.81, "acoustic_impedance_of_a_polycrystal_in_MRayl": 8.1, "Debye_temperature_from_the_elastic_constants_in_K": 235, "least_lattice_thermal_conductivity_at_300_K_by_Cahill's_model_in_W/(m_K)": 0.47, "lattice_thermal_conductivity_at_300_K_by_Slack's_formula_in_W/(m_K)": 3.9}, "structure": {"cell": {"a": 6.346}, "sites": [["K", "4a", 0, 0, 0], ["Cl", "4b", 0.5, 0.5, 0.5]], "relaxed_in": "vdW-DF2", "starting_structure": "a measured one from the Crystallography Open Database"}, "notes_on_the_results": {"notes": ["Sound, from the elastic constants by VASP's vdW-DF2: in a polycrystal 4.17 km/s lengthwise and 2.33 in shear, from a bulk modulus of 19.6 GPa, a shear modulus of 10.5 GPa and a density of 1.94 g/cm³. Its acoustic impedance is 8.1 MRayl.", "The three waves' speeds in km/s are 4.96, 1.81 and 1.81 along a. Over all directions they range from 1.81 to 4.96.", "Debye temperature: 235 K, from a mean speed of 2.50 km/s, which is over the single crystal's directions and weights the slowest waves most.", "Cahill's model gives 0.47 W/(m K) at 300 K for the conductivity that its lattice would have as a glass, which is roughly the least that it could have.", "Slack's formula gives 3.9 W/(m K) at 300 K, for 2 atoms in the primitive cell and a Grüneisen parameter of 1.61, which is only guessed from Poisson's ratio, 0.27. No scattering of phonons was calculated."]}, "run_times": {"this_calculation": ["The learned potential PET-OMat, finite-difference Hessian to precondition DFT's relaxation, 2 runs (2 atoms): 1 s each on 4 vCPUs (AMD EPYC).", "VASP, vdW-DF2 relaxation in a fixed cell for the elastic constants, 2 runs (2 atoms, 7×7×7 k-mesh, 1 step): 22 s to 2.4 min each on 16 vCPUs (AMD EPYC).", "Together these used 45 vCPU-minutes."]}}